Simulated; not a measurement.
{"formula": "Ba4InGa3", "space_group": "Pmm2", "property": "Bader charges", "method": {"name": "r²SCAN, with Bader's analysis of the density", "program": "our DFT code", "known_error": "In our tests on over 100 crystals, our DFT code's and VASP's mean charges of an element differed by 0.01 e in the median, and by about 0.3 e at most, in perchlorates, where our DFT code's match a calculation with all the electrons."}, "notes": ["Sites are numbered by element in the order of the structure's list, and are given only where an element's atoms differ by 0.05 e or more.", "A Bader charge is not an oxidation state: in a salt it's usually smaller, and in an alloy it also counts how the atoms share the space.", "Our own script averages the atoms' charges, and gives any maximum of the density on a bond between two like atoms of a non-metal or metalloid to those atoms.", "Electrons between the atoms, as in an electride, count as an atom's unless the density has a maximum there."], "caution": "The crystal's structure or ground state is in some doubt; see the notes after the results.", "structure": {"cell": {"a": 4.641, "b": 5.187, "c": 12.282}, "sites": [["Ba", "1a", 0, 0, 0], ["Ba", "1b", 0, 0.5, 0.4863], ["Ba", "1c", 0.5, 0, 0.2759], ["Ba", "1d", 0.5, 0.5, 0.7796], ["In", "1a", 0, 0, 0.6925], ["Ga", "1b", 0, 0.5, 0.1893], ["Ga", "1c", 0.5, 0, 0.5696], ["Ga", "1d", 0.5, 0.5, 0.084]], "relaxed_in": "r²SCAN", "starting_structure": "a calculated one from the Alexandria database"}, "values": {"mean_charges_e": {"Ba": 1.1, "In": -1.09, "Ga": -1.1}, "charges_of_unlike_sites_e": {"Ga1": -1.1, "Ga2": -1.14, "Ga3": -1.08}, "mean_basin_volumes_Å3": {"Ba": 34.4, "In": 43.4, "Ga": 38.3}}, "ground_state": {"method": "r²SCAN", "program": "our DFT code", "energy_above_hull_meV_per_atom": 55, "magnetic_order": "ferromagnetic", "kind_of_order_is_decided_in_this_method": false}, "notes_on_the_results": {"notes": ["The remaining notes are on the crystal's structure and ground state.", "The magnetic order is undecided, since the lowest states are too close to rank with confidence. DFT often gives a metal weak moments that the real one lacks, so this one's may not be real."]}, "run_times": {"this_property": ["Our DFT code, r²SCAN single point with Bader charges (8 atoms, 288 k-points, spin-polarised): 64 s on 16 vCPUs (AMD EPYC)."]}}